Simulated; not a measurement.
{"formula": "Zn2MnTeO6", "space_group": "C2/c", "property": "magnetocrystalline anisotropy and orbital moments", "method": {"name": "r²SCAN with spin–orbit coupling, in the projected form, by second variation", "program": "dft", "known_error": "On insulators with first-row d³ or high-spin d⁵ ions in our tests, it missed the measured anisotropy by up to 0.35 meV per magnetic atom. On eight of those in the DFT code, second variation missed by up to 0.13 meV, which was half of that crystal's measured value, and gave the wrong sign for one with a tiny anisotropy. r²SCAN has no unique form for spins that can tilt. On 60 random magnets with small cells, in the DFT code but with older PAW data and coarser k-meshes, the spin–orbit part in its multicollinear form, which we trust less, differed from the projected form's by a median of 21%, and had the other sign for 6. In the projected form, second variation came within 10% of self-consistent runs for 56 of the 58 of those that had both."}, "notes": ["Spin–orbit coupling is added to the collinear state by second variation. In r²SCAN the spin moments within atomic spheres are Mn ±4.16 μB. This calculation leaves out the U, so its moments and gap differ from the ground state's. Without spin–orbit coupling, and on a rough k-mesh, the gap is about 0.4 eV.", "The anisotropy is for 0 K, and includes the dipolar energy. We haven't tested the orbital moments against measurements.", "The remaining notes are on the crystal's structure and ground state.", "In our tests on oxides of divalent Mn or Ni, the gap in r²SCAN with a U was mostly too narrow, by up to 1.8 eV.", "r²SCAN+U can choose the wrong magnetic order, or give one to a crystal that really has none."], "caution": "Some of these results are doubtful; see the notes after them.", "structure": {"cell": {"a": 9.602, "b": 9.184, "c": 5.418, "beta": 97.12}, "sites": [["Zn", "8f", 0.1822, 0.097, 0.2984], ["Mn", "4e", 0, 0.4146, 0.25], ["Te", "4e", 0, 0.768, 0.25], ["O", "8f", 0.1032, 0.2461, 0.0734], ["O", "8f", 0.1126, 0.3931, 0.6337], ["O", "8f", 0.1264, 0.0906, 0.6381]], "relaxed_in": "r²SCAN+U (U = 1.7 eV on Mn)", "starting_structure": "a calculated one from the Alexandria database"}, "values": {"anisotropy_constant_MJ_per_m3": 0.0028, "anisotropy_energy_meV_per_magnetic_atom": 0.0021, "easy_axis": "b", "hard_axis": "[−0.07 0 1]", "direction_is_clear_of_the_known_error": false, "orbital_moments_μB": {"spins along b": {"Mn": 0.001}, "spins along [1 0 0.43]": {"Mn": 0.002}}}, "ground_state": {"method": "r²SCAN+U", "program": "dft", "energy_above_hull_meV_per_atom": 13, "magnetic_order": "antiferromagnetic"}, "notes_on_the_results": {"notes": ["In the calculated order, spins are opposed in all of the Mn–Mn pairs at 3.13 Å. The real crystal's pattern can be another.", "The easiest direction comes out as b. Spins along [1 0 0.43] cost 0.0021 meV per magnetic atom more, and along [−0.07 0 1], the hardest, 0.0385. The barrier between the first two is K = 0.0028 MJ/m³, to within about 0.0041 from the k-points and their smearing. K is too near its error, so which direction is easier isn't settled.", "In meV per magnetic atom, the energy along [1 0 0.43] less that along b is made of +0.0203 from spin–orbit coupling in second variation and −0.0182 from the dipolar fields between the atoms (without a sample's shape). Half the change in each element's spin–orbit energy is Zn −0.0034, Mn +0.0207, Te +0.0077, O −0.0035. That splits what two elements cause together equally between them, and would add up to the first part if second order were exact.", "Orbital moments are means over a site's atoms, projected on orthogonalised (Löwdin) atomic orbitals, in second variation, and positive where parallel to the atom's spin.", "The dipolar part is summed over the spin density of the run without spin–orbit coupling. It leaves out each atom's field on itself, taking an atom to be all the points that lie nearest to it. With touching spheres as the atoms, it would be −0.0321 meV per magnetic atom, in place of −0.0182.", "In its projected form, r²SCAN sees the spin density only along the direction that is being tested, so a tilt of the spins away from that direction has no exchange field.", "The finest k-mesh has 600 points, with a smearing of 0.05 eV. The directions are compared by their free energies at that smearing. The PAW data and the cutoff, of 594 eV, are the defaults of the DFT code."]}, "run_times": {"this_property": ["r²SCAN single point (20 atoms, 75 k-points, spin-polarised): 1.9 min on 4 vCPUs (Intel Xeon).", "NumPy and SciPy, dipolar sum over the spin density: 36 s on 4 vCPUs (Intel Xeon).", "r²SCAN single point with force-theorem magnetic anisotropy, continued from the converged state (20 atoms, 75 k-points, 600-point k-mesh for the non-self-consistent bands, spin-polarised): 17 min on 4 vCPUs (Intel Xeon).", "Together these used 77 vCPU-minutes."]}}